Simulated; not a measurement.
{"formula": "La2YRhO6", "space_group": "P2_1/c", "property": "band gap under pressure", "method": {"name": "r²SCAN, from cells of slightly less and more volume with the shape and atoms relaxed, at 0 K", "program": "dft", "known_error": "In our tests of r²SCAN on nine mostly stiff crystals without moments, the gap's dE/d ln V was on average 1.0 eV from the measured one and its dE/dP 7 meV per GPa, though a soft crystal's error per GPa can be many times that."}, "notes": ["The remaining notes are on the crystal's structure and ground state.", "In our tests on compounds of Rh, Ir, Pd, Pt or Au with oxygen or a halogen, the gap in r²SCAN was typically 30 to 50% narrower than HSE06's, which may itself be too wide."], "values": {"gap_slope_with_pressure_meV_per_GPa": 14.5, "gap_slope_with_log_volume_eV": -2.45, "least_direct_gap_slope_with_log_volume_eV": -2.91, "hydrostatic_bulk_modulus_GPa": 169}, "structure": {"cell": {"a": 5.712, "b": 5.904, "c": 9.88, "beta": 124.25}, "sites": [["La", "4e", 0.2673, 0.0536, 0.7509], ["Y", "2a", 0, 0, 0], ["Rh", "2d", 0.5, 0, 0.5], ["O", "4e", 0.1536, 0.0382, 0.2612], ["O", "4e", 0.2649, 0.6949, 0.0554], ["O", "4e", 0.3678, 0.2098, 0.0563]], "relaxed_in": "r²SCAN", "starting_structure": "a calculated one from the Alexandria database"}, "ground_state": {"method": "r²SCAN", "program": "dft", "energy_above_hull_meV_per_atom": 32, "band_gap_eV": 2.1, "magnetic_order": "none"}, "notes_on_the_results": {"notes": ["With 2% less and more volume (steps of 0.02 in ln V), and the shape and atoms relaxed, the pressure changes by +3.53 and −3.23 GPa, which is a bulk modulus of 169 GPa. Each 1% of volume changes a by 0.30%, b by 0.33% and c by 0.34%, and the angles too.", "The r²SCAN gap changes by +49 meV when squeezed and by −49 meV when stretched, so dE/d ln V is −2.45 eV and dE/dP is 14.5 meV per GPa.", "The least direct gap changes by +58 meV when squeezed and by −58 meV when stretched, so its dE/d ln V is −2.91 eV and its dE/dP is 17.2 meV per GPa."]}, "run_times": {"this_property": ["r²SCAN relaxation in a fixed cell, 7 runs (20 atoms, 150 k-points): from 17 s to 26 s (both of those: 4 steps) on 16 vCPUs (AMD EPYC), summing to 2.4 min.", "r²SCAN single point with band energies, 3 runs (20 atoms, 36 k-points, bands at 59 k-points): 8 to 10 s each on 16 vCPUs (AMD EPYC), summing to 27 s.", "Together these used 46 vCPU-minutes."]}}